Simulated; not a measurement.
{"formula": "AcMnO4", "space_group": "I4_1/amd", "property": "effective masses", "method": {"name": "r²SCAN+U without spin–orbit coupling or phonons, as the bare bands' conductivity masses, averaged over each edge's carriers at 300 K", "program": "The DFT code and BoltzTraP2 26.3.1", "known_error": "We have no test on magnets or on bands as narrow as its electrons', whose masses depend strongly on the functional and the U, and whose real carriers often hop as small polarons."}, "notes": ["A carrier's mass is the harmonic mean over directions.", "The distance to the next band is the least at one k-point, among the states within 0.1 eV of the edge.", "Spin–orbit coupling on its heavy atoms can change the masses markedly.", "The moments are held in their order, which a real crystal may have lost at 300 K. Another order, even of nearly the same energy, can halve or double a heavy mass.", "These masses can depend strongly on the U, and with the same U two codes differed by a quarter in one of our tests. Real carriers in such a crystal may hop as small polarons, which are left out.", "Coordinates of k are in the reciprocal axes of the conventional cell.", "The remaining notes are on the crystal's structure and ground state.", "In our tests on oxides, the gap in r²SCAN with a U missed measured ones by 0.5 eV on average, and was about as often too wide as too narrow.", "r²SCAN+U can choose the wrong magnetic order, or give one to a crystal that really has none."], "caution": "Some of these results are doubtful; see the notes after them.", "values": {"electron_mass_mₑ": 4.6, "electron_masses_by_direction_mₑ": {"in the ab plane": 10, "along c": 2.1}, "electron_density_of_states_mass_mₑ": 7.8, "effective_density_of_conduction_states_at_300_K_per_cm3": 5.4e+20, "conduction_bottom_at": "near k = (0, 0, 0.58)", "distance_to_the_next_conduction_band_of_its_spin_eV": 0.38, "hole_mass_mₑ": 2.0, "hole_masses_by_direction_mₑ": {"in the ab plane": 14, "along c": 0.76}, "hole_density_of_states_mass_mₑ": 5.8, "effective_density_of_valence_states_at_300_K_per_cm3": 3.5e+20, "valence_top_at": "zone-boundary point k = (0.5, 0.5, 0.5)", "distance_to_the_next_valence_band_of_its_spin_eV": 0.21}, "structure": {"origin_choice": 2, "cell": {"a": 7.6, "c": 6.658}, "sites": [["Mn", "4a", 0, 0.75, 0.125], ["Ac", "4b", 0, 0.25, 0.375], ["O", "16h", 0, 0.0775, 0.7141]], "relaxed_in": "r²SCAN+U (U = 1.7 eV on Mn)", "starting_structure": "a calculated one from the Alexandria database"}, "ground_state": {"method": "r²SCAN+U", "program": "dft", "energy_above_hull_meV_per_atom": 78, "magnetic_order": "antiferromagnetic"}, "notes_on_the_results": {"notes": ["The gap of these bands, 1.68 eV, is well under HSE06's, 3.03, but HSE06 can overstate the gaps of such compounds, so either may be the nearer."]}, "run_times": {"this_property": ["r²SCAN+U single point with band energies, 5 runs (12 atoms, 192 k-points, spin-polarised): from 32 s (bands at 36 k-points) to 1.8 min (bands at 320 k-points) on 16 vCPUs (Intel Xeon), summing to 5.8 min.", "r²SCAN+U single point with band energies (12 atoms, 192 k-points, bands at 1 k-point, spin-polarised): 57 s on 4 vCPUs (Intel Xeon).", "BoltzTraP2, band interpolation and Boltzmann transport (12 atoms, 8 bands, 428 irreducible k-points): 8 s on 4 vCPUs (Intel Xeon).", "Together these used 97 vCPU-minutes."]}}